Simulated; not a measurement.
{"formula": "Ba5Ru2O10", "space_group": "P6_3/mmc", "property": "barrier to an ion's migration", "of": {"ion": "O", "charge": -2, "mechanism": "vacancy", "path": "the easiest"}, "method": {"name": "a search for hops in the learned potential PET-OMat, which gave no path to be calculated in r²SCAN", "program": "UPET 0.3.1 and ASE 3.30", "known_error": "For doubly charged ions in magnets we have compared only two barriers with measurements, and r²SCAN+U was within the measured range for Co in CoO, and 0.4 eV above it for Ni in NiO, where half of that came from a saddle that ended in a higher electronic state."}, "notes": ["Within one search, any second potential only recalculates the energies, with no atom moved, and its figures aren't given here.", "The remaining notes are on the crystal's structure and ground state.", "A real form can lie above another if it is made at high pressure or temperature. DFT can also misrank two forms, as r²SCAN puts rutile above anatase, and hcp Co above bcc.", "r²SCAN can choose the wrong magnetic order, or give one to a crystal that really has none."], "caution": "Some of these results are doubtful; see the notes after them.", "values": {"barrier_eV": null}, "structure": {"cell": {"a": 5.969, "c": 17.891}, "sites": [["Ba", "2c", "1/3", "2/3", 0.25], ["Ba", "4e", 0, 0, 0.1355], ["Ba", "4f", "1/3", "2/3", 0.0155], ["Ru", "4f", "1/3", "2/3", 0.6733], ["O", "2a", 0, 0, 0], ["O", "6h", 0.813, 0.626, 0.25], ["O", "12k", 0.4878, 0.9756, 0.6165]], "relaxed_in": "r²SCAN", "starting_structure": "a measured one from the Crystallography Open Database"}, "ground_state": {"method": "r²SCAN", "program": "dft", "energy_above_hull_meV_per_atom": 9, "magnetic_order": "antiferromagnetic"}, "notes_on_the_results": {"notes": ["No barrier is given, since the perfect crystal is unstable in the learned potential PET-OMat: relaxed from small random shifts, its atoms end up to 0.8 Å from their sites, and its energy falls by 12 meV per atom, which is too far for the search to follow hops between those sites. That rests on structures that the potential relaxed and DFT didn't.", "The remaining notes are on the crystal's structure and ground state.", "The crystal lies 9 meV per atom above another structure of this formula, one built by analogy with a form of Ba₅Nb₂O₁₀, in space group C222_1.", "Without a U, the gap in r²SCAN of a compound with moments on an open d shell can be several times too narrow.", "The ground state leaves out spin–orbit coupling, which is strong on Ru, and can change or remove the moments, and with them the order and any gap."]}, "run_times": {"this_property": ["The learned potential PET-OMat, relaxations and nudged elastic bands for a vacancy's hops, unfinished (135 atoms): 38 s on 16 vCPUs (AMD EPYC)."]}}